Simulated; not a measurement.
{"formula": "Au2MnGe", "space_group": "Pmma", "property": "electric field gradients and quadrupole couplings", "method": {"name": "r²SCAN", "program": "dft", "known_error": "These runs use the DFT code's usual PAW data, as the ground state did."}, "notes": ["The gradients are for atoms at rest. Vzz is the tensor's principal value of largest size. A coupling is the size of eQVzz/h, for the isotope's tabulated quadrupole moment Q (Stone, IAEA, INDC(NDS)-0833, 2021).", "Spin–orbit coupling is left out, which can move the gradients at and beside Au. In our tests it moved some heavy elements' by next to nothing, and Bi's in Bi₂Se₃ by over half.", "The gradients are those of the magnetic state, whose order, uneven filling of the orbitals or slight distortion can give a site a gradient or an asymmetry that the structure's symmetry forbids. Where it makes a site's atoms differ, the largest is given. An NQR line leaves out the hyperfine field of that order, which would split it.", "The remaining notes are on the crystal's structure and ground state.", "r²SCAN can give a metal moments that are too large, or that the real one lacks, and can choose the wrong order."], "caution": "Some of these results are doubtful; see the notes after them.", "structure": {"cell": {"a": 7.244, "b": 3.059, "c": 6.403}, "sites": [["Au", "4i", 0.0565, 0, 0.2152], ["Mn", "2f", 0.25, 0.5, 0.9128], ["Ge", "2e", 0.25, 0, 0.5624]], "relaxed_in": "r²SCAN", "starting_structure": "a calculated one from the Alexandria database"}, "values": {"sites": {"Au": {"Vzz_1e21_V_per_m2": 17.7, "asymmetry": 0.68, "Vzz_axis": "along b", "isotope": "197Au", "quadrupole_coupling_size_MHz": 234, "highest_NQR_line_MHz": 126}, "Mn": {"Vzz_1e21_V_per_m2": -0.58, "asymmetry": 0.86, "isotope": "55Mn", "quadrupole_coupling_size_MHz": 4.66, "highest_NQR_line_MHz": 1.26}, "Ge": {"Vzz_1e21_V_per_m2": -6.48, "asymmetry": 0.89, "isotope": "73Ge", "quadrupole_coupling_size_MHz": 30.7, "highest_NQR_line_MHz": 4.77}}}, "ground_state": {"method": "r²SCAN", "program": "dft", "energy_above_hull_meV_per_atom": 113, "magnetic_order": "antiferromagnetic", "kind_of_order_is_decided_in_this_method": false}, "notes_on_the_results": {"notes": ["By Löwdin's projections in the DFT code, Au's d orbitals hold 9.67 electrons, and dxy + dx²−y² − (dxz + dyz)/2 − dz² is −0.09, with z along the axis of Vzz. These counts move charge from anions to cations, so they compare only between sites with like neighbours, and to about 0.03 electron. A positive imbalance makes Vzz more positive, but uneven p orbitals, which aren't counted, often outweigh it.", "The gradient at Au is less sure than the known error says. Those of linear gold(I) were 11 to 38% too small, and those of square-planar gold(III) up to 1.9 mm/s off, most of all where the measured one is near zero.", "At Mn and Ge, a coarser mesh of k-points may change the gradient by up to a quarter, or by 0.04 × 10²¹ V/m² where it is small.", "Where the asymmetry is near 1, Vzz's sign and axis say little.", "The remaining notes are on the crystal's structure and ground state.", "The magnetic order is undecided, since the lowest states are too close to rank with confidence."]}, "run_times": {"this_property": ["r²SCAN single point with electric field gradients (16 atoms, 672 k-points, spin-polarised): 5.4 min on 16 vCPUs (Intel Xeon).", "r²SCAN single point with electric field gradients on a coarser k-mesh as a check (16 atoms, 312 k-points, spin-polarised): 2.0 min on 16 vCPUs (Intel Xeon).", "r²SCAN single point (16 atoms, 312 k-points, spin-polarised): 2.3 min on 16 vCPUs (Intel Xeon).", "Together these used 2.6 vCPU-hours."]}}